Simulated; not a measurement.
{"formula": "TiO", "space_group": "C2/m", "property": "a calculation that gave no result", "of": {"calculation": "magnetocrystalline anisotropy", "settings": {"functional": "r2SCAN", "self-consistent": false}}, "method": {"name": "magnetocrystalline anisotropy, for the crystal as relaxed in r²SCAN+U (U = 1.4 eV on Ti)", "program": "dft"}, "notes": ["The remaining notes are on the crystal's structure and ground state.", "A real form can lie above another if it is made at high pressure or temperature. DFT can also misrank two forms, as r²SCAN puts rutile above anatase, and hcp Co above bcc.", "r²SCAN+U can choose the wrong magnetic order, or give one to a crystal that really has none.", "A U can give moments to a compound with one d electron that really has none, as it does the metal SrVO₃, and VO₂, whose ions really pair."], "caution": "The crystal's structure or ground state is in some doubt; see the notes after the results.", "structure": {"cell": {"a": 9.478, "b": 4.163, "c": 5.914, "beta": 107.59}, "sites": [["Ti", "2a", 0, 0, 0], ["Ti", "4i", 0.3378, 0, 0.6703], ["Ti", "4i", 0.3565, 0, 0.1703], ["O", "2d", 0, 0.5, 0.5], ["O", "4i", 0.1766, 0, 0.3257], ["O", "4i", 0.1779, 0, 0.8508]], "relaxed_in": "r²SCAN+U (U = 1.4 eV on Ti)", "starting_structure": "a measured one from the Crystallography Open Database"}, "ground_state": {"method": "r²SCAN+U", "program": "dft", "energy_above_hull_meV_per_atom": 24, "magnetic_order": "antiferromagnetic"}, "notes_on_the_results": {"notes": ["The anisotropy is not settled, since the spins' response to spin–orbit coupling could not be solved.", "The remaining notes are on the crystal's structure and ground state.", "Another structure of this formula, one from the Materials Project in space group P-62m, lies 11 meV per atom below the crystal.", "The lowest calculated mixture of competing phases rests on the fitted energy of Ti, with which that metal's compounds are usually off by 0.1 eV for each of its atoms, and seldom by over 0.3. Alloys and other metal-rich compounds of Ti are left out in r²SCAN+U, and one of them might lower the mixture.", "The crystal comes out as a metal with its U, which suits insulators: a U favours moments, and an order of charges or orbitals that would open a gap can be missed."]}, "run_times": {"this_calculation": ["r²SCAN single point with force-theorem magnetic anisotropy, stopped by an error (20 atoms, 225 k-points, spin-polarised): 90 s on 16 vCPUs (AMD EPYC)."]}}